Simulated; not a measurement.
{"formula": "SrBi2Nb2O9", "space_group": "Cmc2_1", "property": "the electronic and static permittivities, Born charges and optical vibrations at Γ", "method": {"name": "the dielectric response, starting from the crystal as relaxed in r²SCAN", "program": "our DFT code", "run_in": "r²SCAN", "as_run": ["Our DFT code calculated the response to a field and the vibrations at Γ by perturbation theory in r²SCAN, for the relaxed crystal."], "by_quantity": ["birefringence: r²SCAN, of the electrons alone, at long wavelengths; in size", "refractive index: r²SCAN, of the electrons alone, at long wavelengths"], "in_general": "Perturbation theory gives the electronic permittivity and, except in most magnets, the Born charges. Where it can't take the ground state's functional, another stands in. Harmonic vibrations give the ions' part. Against measurements, r²SCAN's electronic permittivity was typically 5% off (HSE06's 2%), at worst 31% high or 66% low, and the top frequency 3%. Across 120 crystals, r²SCAN's static permittivity was typically 4% off below 20, and 21% above. Our DFT code gives the electrons' response and force constants. A repeat uses VASP. Our own scripts take slopes where runs give only forces or Berry phases, impose symmetry and sum rules, find the modes, and apply Gonze and Lee's formulas."}, "notes": ["Our DFT code calculated the response to a field and the vibrations at Γ by perturbation theory in r²SCAN, for the relaxed crystal."], "structure": {"cell": {"a": 24.981, "b": 5.573, "c": 5.591}, "sites": [["Sr", "4a", 0, 0.25, 0], ["Bi", "8b", 0.1998, 0.2188, 0.078], ["Nb", "8b", 0.0835, 0.2504, 0.4966], ["O", "4a", 0, 0.297, 0.4636], ["O", "8b", 0.0675, 0.0188, 0.7378], ["O", "8b", 0.0847, 0.4754, 0.1987], ["O", "8b", 0.1567, 0.1833, 0.4613], ["O", "8b", 0.2501, 0.479, 0.2829]], "relaxed_in": "r²SCAN", "starting_structure": "a calculated one from the Materials Project"}, "values": {"electronic_permittivity": 5.43, "static_permittivity": 95.6, "refractive_index": 2.331, "birefringence": 0.026, "lowest_optical_vibration_at_Γ_in_cm⁻¹": 39, "highest_vibration_at_Γ_without_the_longitudinal_shift_in_cm⁻¹": 885, "highest_vibration_at_Γ_with_the_longitudinal_shift_in_cm⁻¹": 885}, "notes_on_the_results": {"notes": ["Electronic permittivity ε∞, with the ions held: 5.41 along a, 5.51 along b and 5.39 along c, with a mean of 5.43. Well below the gap and above the vibrations, the mean gives a refractive index of 2.331, and the birefringence is 0.026.", "Born charges in e, as means over directions, with their range over an element's sites: Sr +2.53, Bi +4.52, Nb +7.60, O −3.15 to −2.78.", "Static permittivity, with the ions free and the cell held: 185 along a, 52.8 along b and 48.8 along c, with a mean of 95.6. Of the 90.2 that the ions add to the mean, 52.0 comes from the vibration at 39 cm⁻¹ (kinetic energy 55% Bi and 32% O). The polar vibrations' mean frequency, weighted by what each adds and taken over inverse squares, is 49 cm⁻¹.", "Optical vibrations at Γ, without the longitudinal shift, run from 39 to 885 cm⁻¹, and number 81. The lowest one's kinetic energy is 55% Bi and 32% O, and the highest one's 99% O. With the field that a long polar wave brings, the highest frequency in any direction is 885 cm⁻¹."]}, "run_times": {"this_calculation": ["Our DFT code, r²SCAN DFPT Γ-point phonons, permittivity and Born charges with their ground state (28 atoms, 48 k-points, further k-points of its own for the field's response): 3.0 min on 16 vCPUs (AMD EPYC)."]}}